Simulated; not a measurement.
{"formula": "V6AlAs", "space_group": "Pm-3", "property": "relaxed structure and formation energy", "method": {"name": "r²SCAN", "program": "dft", "known_error": "On magnetic metals in our tests, it missed measured formation enthalpies by 0.08 eV per atom and volumes by 2% on average. Its competing phases and elements may have used one too. Put on one zero, their energies agreed within 0.13 meV per atom in nine of ten, but about one magnetic run in fifty ended in another state."}, "notes": ["A learned potential took the relaxation's first steps, and DFT finished it. No distortion of lower symmetry was looked for, except any that an order of spins or orbitals brings, so the crystal may be unstable against one.", "The hull is built from a list of measured and predicted phases of these elements, in the same method. Most of those were relaxed by a learned potential and then loosely by DFT, which in a few left the potential's cell as it was.", "In our tests the cohesive energies of 22 transition metals missed by 0.4 eV per atom on average, and a compound carries its elements' errors in proportion.", "The states at the Fermi level are averaged over about 0.1 eV.", "The formation energy is relative to bcc V, fcc Al and black As (not its usual form).", "Our list of phases has no other structure of this formula, so none was compared."], "caution": "Some of these results are doubtful; see the notes after them.", "values": {"formation_energy_eV_per_atom": -0.352, "energy_above_hull_meV_per_atom": 50, "cohesive_energy_eV_per_atom": 4.66, "band_gap_eV": 0.0, "states_at_fermi_level_per_eV_per_atom": 1.24, "unenhanced_sommerfeld_coefficient_mJ_per_K2_per_mol_of_atoms": 2.92, "density_g_per_cm3": 6.33, "volume_Å3_per_atom": 13.37, "magnetic_order": "ferromagnetic", "kind_of_order_is_decided_in_this_method": false, "net_moment_μB_per_formula_unit": 1.36, "dimensions_of_bonding": 3, "is_polar": false, "nearest_neighbours_Å": {"V–V": 2.35, "V–As": 2.65, "V–Al": 2.66}, "neighbours": {"V": "10 V (1 at 2.35, 1 at 2.40 and 8 at 2.91 Å), 2 As at 2.65 Å and 2 Al at 2.66 Å", "Al": "12 V at 2.66 Å [icosahedron]", "As": "12 V at 2.65 Å [AsV₁₂ icosahedron]"}, "lowest_mixture_of_other_formulas": [{"formula": "V3Al", "space_group": "Fm-3m", "share_of_atoms": 0.5, "formation_energy_eV_per_atom": -0.278, "structure_is_from": "our own calculations"}, {"formula": "V3As", "space_group": "Pm-3n", "share_of_atoms": 0.5, "formation_energy_eV_per_atom": -0.527, "structure_is_from": "the Materials Project"}], "energy_above_that_mixture_meV_per_atom": 50}, "structure": {"cell": {"a": 4.746}, "sites": [["V", "6f", 0.2524, 0, 0.5], ["Al", "1a", 0, 0, 0], ["As", "1b", 0.5, 0.5, 0.5]], "relaxed_in": "r²SCAN", "before_relaxation": {"source": "a calculated one, made by putting other elements into a structure from the Materials Project or the Crystallography Open Database and relaxing it with the learned potential PET-OMat", "space_group": "Pm-3", "cell": {"a": 4.773}, "sites": [["V", "6f", 0.2504, 0, 0.5], ["Al", "1a", 0, 0, 0], ["As", "1b", 0.5, 0.5, 0.5]]}}, "notes_on_the_results": {"notes": ["The relaxed crystal is itself among the listed phases, one from OQMD.", "The magnetic order is undecided, since the lowest states are too close to rank with confidence. DFT often gives a metal weak moments that the real one lacks, so this one's may not be real."]}, "run_times": {"relaxation_and_ground_state": ["The learned potential PET-OMat, first guess at the structure, which DFT may not use (8 atoms): 8 s on 4 vCPUs (AMD EPYC).", "r²SCAN single point, 8 runs (8 atoms): from 6 s (432 k-points, light settings) to 49 s (432 k-points, spin-polarised, light settings) on 4 vCPUs (AMD EPYC), summing to 3.3 min.", "r²SCAN single point, 4 runs (spin-polarised, light settings): from 9 s (16 atoms, 6×6×6 k-mesh) to 19 s (8 atoms, 432 k-points) on 16 vCPUs (AMD EPYC), summing to 55 s.", "r²SCAN relaxation (8 atoms, 432 k-points, spin-polarised, 5 steps): 10 s on 16 vCPUs (AMD EPYC).", "r²SCAN single point (16 atoms, 432 k-points, spin-polarised): 46 s on 16 vCPUs (AMD EPYC).", "r²SCAN single point with band energies (8 atoms, 864 k-points, bands at 121 k-points, spin-polarised): 12 s on 16 vCPUs (AMD EPYC).", "Together these used 47 vCPU-minutes."]}}